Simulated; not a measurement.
{"formula": "CeBi2O4Te", "space_group": "P4/mmm", "property": "band gap", "method": {"name": "HSE06, without phonons or spin–orbit coupling", "program": "dft", "known_error": "In our three tests on gaps that end in an empty f level, HSE06 without spin–orbit coupling lay 0 to 1.1 eV above the measured optical gap."}, "notes": ["Spin–orbit coupling, which is left out, may narrow or close this gap.", "In our tests on 266 insulators with bismuth, it took 0.45 eV off the gap in the median, and up to 1.7.", "HSE06 with spin–orbit coupling isn't set up here for magnets.", "The remaining notes are on the crystal's structure and ground state.", "r²SCAN+U can choose the wrong magnetic order, or give one to a crystal that really has none."], "caution": "The crystal's structure or ground state is in some doubt; see the notes after the results.", "structure": {"cell": {"a": 3.926, "c": 9.26}, "sites": [["Ce", "1a", 0, 0, 0], ["Bi", "2h", 0.5, 0.5, 0.2794], ["O", "4i", 0, 0.5, 0.1469], ["Te", "1b", 0, 0, 0.5]], "relaxed_in": "r²SCAN+U (U = 1 eV on Ce)", "starting_structure": "a calculated one from the Alexandria database"}, "values": {"band_gap_eV": 0.22, "gap_type": "direct", "valence_top_at": "R", "conduction_bottom_at": "R", "least_direct_gap_eV": 0.22, "band_gap_with_spin_orbit_eV": null}, "ground_state": {"method": "r²SCAN+U", "program": "dft", "energy_above_hull_meV_per_atom": 19, "band_gap_eV": 0.0, "band_gap_with_spin_orbit_eV": 0.0, "magnetic_order": "ferromagnetic", "kind_of_order_is_decided_in_this_method": false}, "notes_on_the_results": {"notes": ["HSE06 loses the moments that r²SCAN+U has, so its result is for a state without any.", "The valence bands are as high at X, to within 0.01 eV.", "The conduction bands are as low at A, to within 0.01 eV.", "The remaining notes are on the crystal's structure and ground state.", "The magnetic order is undecided, since no order with opposed spins was tried.", "The crystal comes out as a metal with its U, which suits insulators: a U favours moments, and an order of charges or orbitals that would open a gap can be missed.", "Spin–orbit coupling takes the ground state's density of states at the Fermi level from 0.32 to 0.18 per eV per atom.", "The moments vanish in a run with spin–orbit coupling, so the magnetic order that is given may exist only without it."]}, "run_times": {"this_property": ["HSE06 single point with band energies, 2 runs (8 atoms, 147 k-points, spin-polarised): 5.7 min (bands at 8 k-points) and 6.5 min (bands at 7 k-points) on 16 vCPUs (Intel Xeon).", "PBEsol+U single point (8 atoms, 16 k-points, spin-polarised): 19 s on 4 vCPUs (Intel Xeon).", "HSE06 single point (8 atoms, 147 k-points, spin-polarised): 1.7 min on 16 vCPUs (Intel Xeon).", "Together these used 3.7 vCPU-hours."]}}